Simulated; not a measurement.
{"step": "CH3NH* → CH3* + NH*", "face": "tetragonal WSi₂(112)", "about": "Part of a network of reactions for the thermal atomic layer deposition of WSi2 on itself. The slab was cut from the crystal at rev-vdW-DF2's lattice (a = 3.226, c = 7.858 Å), and is 8.4 Å thick, with its lowest 57% of atoms held and Si outermost. In rev-vdW-DF2 it had the lowest surface energy of 19 endings of 9 low-index faces that aren't polar, each in its smallest cell, at chemical potentials midway between those of the film's equilibria with its two neighbouring solids. In rev-vdW-DF2's tests of this slab with Cl, CO and an adatom, a finer k-mesh than the energies' moved an energy of adsorption by up to 0.005 eV (0.3%), a wider cell (where the site was the same) by 0.04 eV (2.4%), and more held layers by 0.09 eV (5.5%), where the percentages are of those energies' mean size. Its outer atoms shift off their symmetric places, in patterns that lie within 0.02 eV a cell of one another. The film is taken to be this form of the crystal, though it may grow in another, or be amorphous.", "method": "Plane-wave PAW DFT in our DFT code. rev-vdW-DF2 made the structures and vibrations, from starts that learned potentials proposed, and r²SCAN+rVV10, optB88-vdW and RPBE are single points on those structures. optB88-vdW is close kin to rev-vdW-DF2, so their agreement shows little, and RPBE has no dispersion, so it binds large fragments too weakly. A star marks what is adsorbed. Each fragment is alone in its cell on a clean face, where a film that grows is crowded and rough. Energies are electronic, with no zero-point energy unless they say so. The slab is W24Si60, with its lowest 48 atoms held, in a cell of 1.24 nm² by 25 Å, with a dipole correction. Its k-mesh is 2×2 shifted for structures and 3×3 for energies, which are extrapolated from a Gaussian smearing of 0.2 eV. Each energy had a search for lower electronic states. rev-vdW-DF2's also tested for a magnet, and the other methods have spin only where it found one. Wavenumbers are with the slab held still, so by the reduced mass the stretch of a bond to one of its atoms is too low, by up to about half where that atom is much the lighter. Reactants and products are each at their lowest found, and apart, from runs that aren't among those timed here. Atoms count as bonded within 1.22 times the sum of their covalent radii plus 0.1 Å, and hollows of different stacking aren't told apart.", "search": "The learned potential PET-MAD began 18 scans and 40 guesses with the bonds half made, and refined the lowest, which it also tried at 24 other places. Another learned potential climbed from 32 copies of the lowest tops. DFT tried 4 of the lowest paths, and a lower one may exist. Moves between sites and conformers are taken to be faster than the step. One calculator jumped between all these structures, which is the likely cause of any warning on its trajectory's energy.", "known_errors": ["Against 15 barriers of small molecules on Ru, Rh, Ir and NiAl, derived from measurements (three are those of functionals that match molecular beams, one of them RPBE), the mean absolute error was 0.41 eV (46% of the mean size) in rev-vdW-DF2, 0.50 (55%) in r²SCAN+rVV10, 0.35 (39%) in optB88-vdW and 0.16 (18%) in RPBE. On average rev-vdW-DF2 put the 7 from the gas 0.56 eV (77%) too low, the 5 splittings on the surface 0.29 eV (31%) too low and the 3 recombinations 0.28 eV (22%) too high. In rev-vdW-DF2, 29 differences between them of over 0.2 eV (0.87 on average) were 58% off, and 86% had the right sign. So rev-vdW-DF2 missed our pass mark (0.2 eV and 25%, with differences under 50% off and 85% right in sign). RPBE met it. Trends between faces are barely tested. No measured case had a halogen, a precursor or a large ligand, or was on Mo or a silicide.", "A random 162 steps were searched again on PET-MAD alone, about three times as hard and from another seed. In rev-vdW-DF2 its top was over 0.1 eV lower (about 14% of a typical barrier) in 24, and that much higher in 11. Only 10 of the lower ones were converged saddles that lead to the products, and those were at most 0.5 eV lower.", "As a test of the program alone, VASP made r²SCAN+rVV10 single points on the same structures for 1099 steps of smaller fragments without spin. Its barriers differed from our DFT code's by a mean 0.004 eV (0.6% of their mean size), and by at most 0.03."], "outcome": "The top is a saddle that was converged on DFT's forces, with a negative curvature along its mode. DFT relaxations from its two sides gave the structures before and after it. Those could stop at 0.05 eV/Å, so either may be a shelf and no true minimum.", "top_above_the_reactants_eV": {"rev-vdW-DF2": 2.36, "r²SCAN+rVV10": 2.49, "optB88-vdW": 2.36, "RPBE": 2.57, "range": "0.21 eV, 9% of their mean size (0.13 eV without RPBE)"}, "reaction_energy_eV": {"rev-vdW-DF2": -0.8, "r²SCAN+rVV10": -0.88, "optB88-vdW": -0.82, "RPBE": -0.61, "range": "0.27 eV, 35% of their mean size (0.08 eV without RPBE)", "signs": "agree"}, "rates": {"about": "By transition-state theory, at kT/h over the highest in free energy of the top and the two sides, with no tunnelling, diffusion or count of equivalent paths. Where two fragments meet, a constant is per site, and is to be multiplied by both coverages. The adsorbate's atoms vibrate harmonically on a rigid slab, with imaginary modes and those under 50 cm⁻¹ raised to that, which understates the entropy of what is loosely bound.", "°C": [200, 300, 400], "forward": {"rev-vdW-DF2_zero_point_change_to_the_top_eV": -0.12, "rev-vdW-DF2_prefactor_over_the_top_at_300_°C_per_s": "1.8e+12", "log10_rate_constant_per_s": {"rev-vdW-DF2": [-11.6, -7.4, -4.4], "r²SCAN+rVV10": [-13.0, -8.5, -5.4], "optB88-vdW": [-11.7, -7.5, -4.5], "RPBE": [-13.9, -9.3, -6.0], "range": [2.3, 1.9, 1.6], "range_without_RPBE": [1.4, 1.1, 1.0]}}, "backward": {"rev-vdW-DF2_zero_point_change_to_the_top_eV": -0.06, "rev-vdW-DF2_prefactor_over_the_top_at_300_°C_per_s": "1.9e+13", "log10_rate_constant_per_s": {"rev-vdW-DF2": [-19.8, -14.0, -9.9], "r²SCAN+rVV10": [-22.1, -15.9, -11.5], "optB88-vdW": [-20.1, -14.2, -10.1], "RPBE": [-20.0, -14.2, -10.0], "range": [2.3, 1.9, 1.6], "range_without_RPBE": [2.3, 1.9, 1.6]}}}, "in_rev-vdW-DF2": {"apart": {"CH3NH*": "N to 1 Si", "CH3*": "C to 1 Si", "NH*": "N to 2 Si and 1 W"}, "along_the_path": {"before": {"eV_against_the_top_on_the_structures_mesh": -1.81, "parting_C1–N5_Å": 1.49, "bonded": "N to 2 Si"}, "top": {"eV_against_the_top_on_the_structures_mesh": 0.0, "parting_C1–N5_Å": 2.1, "bonded": "N to 2 Si"}, "after": {"eV_against_the_top_on_the_structures_mesh": -2.59, "parting_C1–N5_Å": 2.89, "bonded": "C to 1 Si; N to 2 Si"}}, "at_the_top": {"bonds_to_the_slab_Å": {"N5–Si(s)": [1.81, 1.81]}, "own_bonds_Å": {"C1–H2": 1.09, "C1–H3": 1.09, "C1–H4": 1.1, "N5–H6": 1.03}, "bader_charge_e": -1.21, "bader_charges_e": {"C1": -0.11, "H2": 0.07, "H3": 0.05, "H4": 0.05, "N5": -1.64, "H6": 0.37}, "work_function_eV": {"clean": 4.63, "with_it": 4.15}, "largest_move_of_a_slab_atom_Å": 0.53, "wavenumbers_cm-1": "565i 92 115 149 193 429 546 624 720 778 951 1014 1361 1377 2973 3109 3155 3285", "structure_Å": "C1 0.00 0.00 2.37; H2 -0.62 -0.87 2.16; H3 -0.40 0.71 3.10; H4 1.07 -0.19 2.49; N5 -0.63 1.30 0.85; H6 -0.48 2.24 1.25; Si(s) -1.91 0.86 -0.37; Si(s) 0.71 0.40 0.03"}}, "doubts": ["Some of these results are doubtful; see the notes after them."], "notes_on_the_results": {"doubts": ["The top moves distant atoms of the slab by up to 0.43 Å, so its energy may include a change of the face itself."]}, "run_times": ["a search for a fragment's poses with the learned potential PET-MAD (90 atoms): 255 s on 16 vCPUs (Intel Xeon).", "a search for a step's saddles with the learned potential PET-MAD (90 atoms): 928 s on 16 vCPUs (AMD EPYC).", "rev-vdW-DF2 search for a saddle and its ends in our DFT code, with the learned potential PET-MAD choosing the steps, 2 runs (90 atoms): 533 to 882 s each on 16 vCPUs (AMD EPYC, Intel Xeon).", "rev-vdW-DF2 relaxation of a slab in our DFT code (84 atoms): 26 s on 16 vCPUs (AMD EPYC).", "rev-vdW-DF2 single point on a slab in our DFT code, with a search for lower electronic states, 3 runs (84 to 90 atoms): 16 to 375 s each on 16 vCPUs (AMD EPYC).", "r²SCAN+rVV10 single point on a slab in our DFT code, with a search for lower electronic states, 2 runs (84 to 90 atoms): 82 to 102 s each on 16 vCPUs (AMD EPYC).", "optB88-vdW single point on a slab in our DFT code, with a search for lower electronic states, 2 runs (84 to 90 atoms): 29 to 66 s each on 16 vCPUs (AMD EPYC).", "RPBE single point on a slab in our DFT code, with a search for lower electronic states, 2 runs (84 to 90 atoms): 19 to 30 s each on 16 vCPUs (AMD EPYC).", "searches for saddles and their ends with a learned potential, and not DFT (90 atoms): 28 s on one shared H100.", "rev-vdW-DF2 force constants of an adsorbate by finite differences in our DFT code (90 atoms): 1,523 s on 16 vCPUs (Intel Xeon)."]}